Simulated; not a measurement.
{"formula": "NdVO4", "space_group": "I4_1/amd", "property": "the optical frequencies, with the atoms that move in each", "method": {"name": "lattice dynamics at Γ, starting from the crystal as relaxed in rev-vdW-DF2", "program": "VASP 6.6.1", "run_in": "rev-vdW-DF2", "as_run": ["VASP calculated the vibrations at Γ from displacements in rev-vdW-DF2, for the relaxed crystal."], "in_general": "The harmonic frequencies at the zone centre of the primitive cell are calculated in the ground state's own method and magnetic order, for a metal or an insulator. They leave out the longitudinal shift, anharmonicity and the rest of the zone, so they can't show that a crystal is stable. Against 15 or more crystals' measurements, r²SCAN's and HSE06's highest frequency was typically 2 or 3% off, more if soft. Our DFT code gives the force constants, or VASP the forces on displaced atoms, from which our own scripts take them. The scripts impose the crystal's symmetry and the acoustic sum rule, and find the modes.", "caveats": ["Our PAW files hold the 4f electrons of Nd in the core, as those of a trivalent ion, so its 4f moments and levels are left out unless a method treats that shell by name."]}, "notes": ["VASP calculated the vibrations at Γ from displacements in rev-vdW-DF2, for the relaxed crystal."], "values": {"lowest_optical_vibration_at_Γ_in_cm⁻¹": 76, "highest_vibration_at_Γ_without_the_longitudinal_shift_in_cm⁻¹": 875}, "structure": {"origin_choice": 2, "cell": {"a": 7.367, "c": 6.445}, "sites": [["Nd", "4a", 0, 0.75, 0.125], ["V", "4b", 0, 0.25, 0.375], ["O", "16h", 0, 0.0699, 0.2055]], "relaxed_in": "rev-vdW-DF2", "starting_structure": "a measured one from the Crystallography Open Database"}, "notes_on_the_results": {"notes": ["Optical vibrations at Γ in cm⁻¹, each with the element that has the largest share of its kinetic energy: 76 (100% O), 113 (×2, 55% Nd), 126 (86% Nd), 153 (×2, 57% O), 154 (100% O), 166 (×2, 39% O), 222 (45% O), 242 (×2, 62% O), 242 (50% O), 258 (100% O), 263 (×2, 91% O), 296 (×2, 78% O), 325 (100% O), 367 (×2, 89% O), 376 (100% O), 438 (68% O), 441 (100% O), 464 (77% O), 771 (×2, 67% O), 796 (62% O), 802 (67% O), 808 (×2, 69% O), 862 (100% O), 875 (100% O). In a polar crystal these are the transverse frequencies.", "Each element's frequency in cm⁻¹, if one of its atoms moved in every primitive cell, all in step, with the other atoms held, as a root mean square over sites and directions: Nd 145, V 500 and O 481. The root mean square of all the frequencies at Γ, with the three acoustic ones as zero, is 446 cm⁻¹."]}, "run_times": {"this_calculation": ["VASP, rev-vdW-DF2 forces in one displaced cell for Γ phonons, 8 runs (12 atoms, 5×5×5 k-mesh): 2.4 to 5.7 min each on 16 vCPUs, summing to 29 min."]}}